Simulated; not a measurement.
{"formula": "Mg4TiRh5", "space_group": "P4/mmm", "property": "Bader charges", "method": {"name": "r²SCAN, with Bader's analysis of the density", "program": "our DFT code", "known_error": "In our tests on over 100 crystals, our DFT code's and VASP's mean charges of an element differed by 0.01 e in the median, and by about 0.3 e at most, in perchlorates, where our DFT code's match a calculation with all the electrons."}, "notes": ["Sites are numbered by element in the order of the structure's list, and are given only where an element's atoms differ by 0.05 e or more.", "A Bader charge is not an oxidation state: in a salt it's usually smaller, and in an alloy it also counts how the atoms share the space.", "Our own script averages the atoms' charges, and gives any maximum of the density on a bond between two like atoms of a non-metal or metalloid to those atoms.", "Electrons between the atoms, as in an electride, count as an atom's unless the density has a maximum there."], "values": {"mean_charges_e": {"Mg": 1.58, "Ti": 1.53, "Rh": -1.57}, "charges_of_unlike_sites_e": {"Rh1": -1.6, "Rh2": -1.47, "Rh3": -1.66}, "mean_basin_volumes_Å3": {"Mg": 5.1, "Ti": 9.1, "Rh": 23.5}}, "structure": {"cell": {"a": 3.088, "c": 15.438}, "sites": [["Mg", "2g", 0, 0, 0.2029], ["Mg", "2g", 0, 0, 0.4002], ["Ti", "1a", 0, 0, 0], ["Rh", "1d", 0.5, 0.5, 0.5], ["Rh", "2h", 0.5, 0.5, 0.0943], ["Rh", "2h", 0.5, 0.5, 0.2991]], "relaxed_in": "r²SCAN", "starting_structure": "a calculated one from the Open Quantum Materials Database"}, "ground_state": {"method": "r²SCAN", "program": "our DFT code", "energy_above_hull_meV_per_atom": 24, "magnetic_order": "none"}, "run_times": {"this_property": ["Our DFT code, r²SCAN single point with Bader charges (10 atoms, 576 k-points): 20 s on 4 vCPUs (AMD EPYC)."]}}